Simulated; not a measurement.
{"formula": "ZnInPS", "space_group": "R3m", "property": "point defect", "of": {"defect": "C on P's site"}, "method": {"name": "r²SCAN supercell at one k-point, searched from several starting structures in PBEsol, corrected for its size, and set against HSE06's band edges", "program": "VASP 6.6.1, with our DFT code for the band edges and the permittivity, and pydefect 0.10.1 for the correction", "known_error": "Twenty-four acceptors' levels were 0.26 eV from measured ones on average, and mostly too deep; formation energies were 0.5 eV off for Schottky and Frenkel pairs, nearly all in halides, and a like calculation of neutral oxygen vacancies was 0.8 eV off."}, "notes": ["Charges from +1 to −1 were calculated, in a supercell of 48 atoms whose images lie 10.6 Å apart. There, at one mean-value k-point, away from Γ, VASP relaxed nine defect structures with PBEsol, and then, with r²SCAN, the best at each charge that the defect held. A relaxation stops, often at its first step in the second functional, once it is predicted to gain under 4 meV more in the first or 8 meV in the second, and that gain is counted. One that runs out of steps may have up to 50 meV left. The size correction (after Kumagai and Oba) uses a static permittivity of 10.3 to 11.5 by axis.", "Only the nearest neighbours are listed, so longer bonds may be left out.", "The remaining notes are on the crystal's structure and ground state.", "The gap in r²SCAN is typically 20 to 30% too narrow, by our tests."], "caution": "Some of these results are doubtful; see the notes after them.", "values": {"host_band_gap_eV": 1.69, "stable_charges": [0, -1], "transition_levels": [{"charges": "0/-1", "above_valence_band_eV": 0.05, "below_conduction_band_eV": 1.64, "kind": "shallow acceptor"}], "formation_energy_with_fermi_level_at_valence_band_top_eV": {"0": 2.79, "-1": 2.84}, "formation_energy_with_fermi_level_in_mid_gap_eV": 1.99, "growth_for_these_energies": {"favours_the_defect": "most", "chemical_potentials_from_elements_at_0_K_eV": {"C": 0.0, "P": -0.76}, "in_equilibrium_with": ["the phases into which the crystal would decompose, in its place", "elemental C", "elemental In", "solid InP from the Materials Project"]}}, "structure": {"cell": {"a": 4.033, "c": 19.538}, "sites": [["Zn", "3a", 0, 0, 0], ["In", "3a", 0, 0, 0.4977], ["P", "3a", 0, 0, 0.1196], ["S", "3a", 0, 0, 0.6279]], "relaxed_in": "r²SCAN", "starting_structure": "a calculated one from the Alexandria database"}, "ground_state": {"method": "r²SCAN", "program": "our DFT code", "energy_above_hull_meV_per_atom": 67, "magnetic_order": "none"}, "notes_on_the_results": {"notes": ["Aligned by the mean electrostatic potential, HSE06's valence-band top lies 0.27 eV below r²SCAN's, and its conduction-band bottom 0.18 eV above r²SCAN's, whose gap is 1.24 eV with the supercell's settings. Unless it is said below, a deep level stays put while those edges move, so its depth changes by that edge's shift.", "The level (0/−1) is shallow: no deeper state of its hole was found by a search that began in PBEsol, and a hydrogen-like model with a calculated band mass of 0.48 free-electron masses binds it by roughly 0.054 eV.", "At a charge of −1, it has 1 Zn at 2.00 Å and 3 In at 2.17 Å, where P had 1 Zn at 2.34 Å and 3 In at 2.49 Å.", "These energies put the crystal 67 meV per atom above its competing phases of other formulas, so it is taken as level with them, which narrows the chemical potentials' range or fixes them.", "With the Fermi level at the valence-band top, the formation energy is 4.07 eV at a charge of +1. By these runs that charge is never stable, and in a larger cell the defect may not keep it.", "No growth is in equilibrium with so unstable a crystal. Its own atoms' chemical potentials are on average 0.07 eV higher than those that are used, and one element's may be many times that, which would shift the formation energies, but not the levels."]}, "run_times": {"this_property": ["Our DFT code, r²SCAN single point (4 atoms, 108 k-points): 3 s on 4 vCPUs (AMD EPYC).", "Our DFT code, HSE06 single point (4 atoms, 196 k-points): 11 s on 16 vCPUs (AMD EPYC).", "Our DFT code, r²SCAN single point with band energies (4 atoms, 196 k-points, bands at 4 k-points): 3 s on 4 vCPUs (AMD EPYC).", "Our DFT code, r²SCAN DFPT Γ-point phonons, permittivity and Born charges with their ground state (4 atoms, 256 k-points, 864-point k-mesh for the density and further k-points of its own for the field's response): 21 s on 16 vCPUs (AMD EPYC).", "pydefect, finite-size charge corrections, 8 runs: 2 to 3 s each on 4 vCPUs (AMD EPYC), summing to 21 s.", "Its runs, timed or not, include those on the perfect crystal, and any on an element, but not those behind its hull of competing phases."]}}